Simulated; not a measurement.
{"formula": "CuAl2", "space_group": "Pnma", "property": "orbital make-up of the electronic states", "method": {"name": "r²SCAN, with Löwdin's projections of the states", "program": "our DFT code", "known_error": "In our tests on 61 crystals, our DFT code and VASP agreed within 0.05 eV on a centre and 1 point on a share nine times in ten, but another choice of orbitals often changes a share by 10 to 60% of itself, and typically moves a centre by 0.1 eV, or by 0.3 for an early metal's d and 0.7 for a metal's p."}, "notes": ["Our DFT code projects the states on free atoms' orbitals, made orthogonal by Löwdin's method, and our own script averages over energy, so counts and shares are approximate.", "A shell's centre is the mean energy of the middle 80% of its filled states, over all its element's atoms, and its marks are the means around their 10% and 90% points. Its count includes its share of the bonds, so a formally empty shell has one too.", "Energies are from the Fermi level, and states are counted down to −12 eV, or −17 for Al 3p. A shell may have gaps between its marks, so its centre is a mean and needn't be a level. Weight in a distant band can pull a mark far out, and the centre too.", "Densities of states are of both spins, and are converged to about 5%, except beside narrow peaks and in dips. Those at the Fermi level are averaged over about 0.1 eV, so beside a steep edge they take in its tail.", "The rest of the states lies in shells that aren't named, such as most elements' outer s, or in no orbital, as between the atoms. Most metals' empty p shells aren't projected on, so their neighbours' counts and shares take in part of that weight."], "values": {"filled_shells": {"Cu 3d": {"electrons_per_atom": 9.7, "centre_eV": -4.36, "lower_mark_eV": -5.2, "upper_mark_eV": -3.4}, "Al 3p": {"electrons_per_atom": 2.3, "centre_eV": -4.34, "lower_mark_eV": -8.6, "upper_mark_eV": -0.9}}, "states_at_the_fermi_level_per_eV_per_atom": 0.27, "mean_states_per_eV_per_atom_in_ranges_from_the_fermi_level": {"−1.5 to 0 eV": 0.31, "−0.3 to 0 eV": 0.26, "0 to 0.3 eV": 0.28, "0 to 1.5 eV": 0.33}, "shares_at_the_fermi_level_percent": {"Al 3p": 57, "Cu 3d": 8, "the rest": 34}, "states_at_the_fermi_level_per_eV_per_atom_of_its_element": {"Cu 3d": 0.068, "Al 3p": 0.23}}, "structure": {"cell": {"a": 6.119, "b": 3.834, "c": 7.455}, "sites": [["Cu", "4c", 0.2526, 0.25, 0.1443], ["Al", "4c", 0.0471, 0.25, 0.833], ["Al", "4c", 0.1491, 0.25, 0.4543]], "relaxed_in": "r²SCAN", "starting_structure": "a calculated one from the Alexandria database"}, "ground_state": {"method": "r²SCAN", "program": "our DFT code", "energy_above_hull_meV_per_atom": 115, "magnetic_order": "none"}, "notes_on_the_results": {"notes": ["Within 1.5 eV of the Fermi level the density of states, per eV and atom and averaged over about 0.1 eV, is highest (0.37) at −1.40 eV. Within 1.5 eV of the Fermi level it is lowest (0.26) at −0.25 eV.", "The remaining notes are on the crystal's structure and ground state.", "The crystal lies 115 meV per atom above another structure of this formula, one from the Materials Project in space group Fm-3m."]}, "run_times": {"this_property": ["Our DFT code, r²SCAN single point with density of states (12 atoms, 270 k-points, 1,683-point k-mesh for the density of states): 17 s on 16 vCPUs (AMD EPYC)."]}}